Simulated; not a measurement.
{"formula": "Pd2RuF8", "space_group": "C2/m", "property": "band gap", "method": {"name": "HSE06, without phonons or spin–orbit coupling", "program": "dft", "known_error": "In our one test on a magnet of a 4d or 5d metal HSE06's gap was about 2 eV wider than the measured one, and in 44 magnetic insulators of 3d metals it missed by 0.7 eV on average."}, "notes": ["Whether the gap is direct is judged in the zone of the magnetic cell, which is twice as large as the crystal's primitive cell and folds its bands.", "The remaining notes are on the crystal's structure and ground state.", "r²SCAN can choose the wrong magnetic order, or give one to a crystal that really has none."], "caution": "The crystal's structure or ground state is in some doubt; see the notes after the results.", "structure": {"cell": {"a": 9.386, "b": 7.006, "c": 4.427, "beta": 94.41}, "sites": [["Pd", "4i", 0.3752, 0, 0.7544], ["Ru", "2a", 0, 0, 0], ["F", "4i", 0.1426, 0, 0.7249], ["F", "4i", 0.3957, 0, 0.2553], ["F", "8j", 0.1128, 0.193, 0.227]], "relaxed_in": "r²SCAN", "starting_structure": "a calculated one from the Alexandria database"}, "values": {"band_gap_eV": 2.48, "gap_type": "indirect", "least_direct_gap_eV": 2.52}, "ground_state": {"method": "r²SCAN", "program": "dft", "energy_above_hull_meV_per_atom": 42, "band_gap_eV": 0.68, "magnetic_order": "antiferromagnetic"}, "notes_on_the_results": {"notes": ["The remaining notes are on the crystal's structure and ground state.", "The ground state leaves out spin–orbit coupling, which is strong on Ru, and can change or remove the moments, and with them the order and any gap."]}, "run_times": {"this_property": ["HSE06 single point with band energies (22 atoms, 3×3×3 k-mesh, bands at 7 k-points, spin-polarised): 76 s on 16 vCPUs (AMD EPYC)."]}}